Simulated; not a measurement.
{"material": "amorphous Hf₄₈Zr₂₉La₂₃ oxide", "family": "amorphous high-κ oxides", "design": {"base": "Hf", "second": "Zr", "second_percent": 29, "third": "La", "third_percent": 23, "fourth": null, "fourth_percent": 0, "nitrogen": 0}, "nominal_atomic_percent": {"Hf": 16.64, "La": 7.97, "O": 65.34, "Zr": 10.05}, "method": "One cell of this glass, which learned potentials quenched from the melt and DFT then relaxed. One cell's values scatter about the glass's. Springs kept the hot anions from pairing. So fast a quench leaves more disorder than a real glass has, and the composition may really crystallise or unmix. VASP then calculated the cells in r²SCAN+rVV10 at one k-point, without spin. A cell counts as relaxed if no force is over 0.15 eV/Å. A learned potential proposes how the ions follow a strain or a field, and directions in which it slides are pinned. That can leave one cell's modulus a fifth too high. The moduli are Voigt's averages, an upper bound. Neighbours are counted within 1.32 times the cation's usual distance to its three nearest anions, and their means are over the cations. The mean bond length averages each kind of bond's median. The formation energy is from the elements' crystals and molecules, whose runs had their own cutoff and k-meshes, with no correction. The electrons' responses are plain r²SCAN's. The spectrum is of independent electrons on a finer mesh, with the empty bands raised by HSE06's shift. Tauc's line is fitted where α is 30,000 to 200,000 per cm, and no gap is given where it ends well below the cells' lowest transitions. The index is at 633 nm, from ε∞ in a finite field, with that spectrum's dispersion.", "check_against_measurements": {"summary": "Against measurements on dense films and bulk glasses of oxides and oxynitrides, this method's mean error, and its root-mean-square error in a change, were: density 1% low and 5% (45 cases); Young's modulus 18% low and 21% (29 cases); index 1% high and 3% (34 cases); dielectric constant κ 3% low and 37% (76 cases); Tauc gap 13% low and 23% (31 cases, and 1 with no value). Over amorphous materials of all sorts, they were 1% high and 2% for 50 bond lengths, and 1% high and 13% for 53 coordination numbers. No formation energy or thermal conductivity was compared.", "properties": {"density": {"bar": "met", "least_change_taken_as_resolved": "12%"}, "Young's modulus": {"bar": "missed, with an error in a change of 21% (23% among films), against a bar of 11% and 64% for predicting no change", "least_change_taken_as_resolved": "26%"}, "refractive index": {"bar": "missed, with an error in a change of 4.1% among films, against a bar of 3.5% and 19% for predicting no change", "least_change_taken_as_resolved": "7%"}, "dielectric constant κ": {"bar": "missed, with an error in a change of 37% (45% among films), against a bar of 15% and 90% for predicting no change", "least_change_taken_as_resolved": "57%"}, "Tauc gap": {"bar": "missed, with an error in a change of 23%, against a bar of 9% and 39% for predicting no change", "least_change_taken_as_resolved": "26%"}, "mean bond length": {"bar": "missed, with an error in a change of 2.7% among films, against a bar of 2% and 22% for predicting no change", "least_change_taken_as_resolved": "4%"}, "mean coordination number": {"bar": "missed, with an error in a change of 13% (15% among films), against a bar of 10% and 69% for predicting no change", "least_change_taken_as_resolved": "17%"}}}, "atoms_in_the_cell": {"Hf": 17, "La": 8, "O": 66, "Zr": 10}, "density_g_per_cm3": 7.686, "youngs_modulus_gpa": 122.318, "mean_coordination": 6.571, "mean_bond_length_angstrom": 2.199, "formation_energy_ev_per_atom": -3.743, "static_dielectric_constant": 22.162, "refractive_index": 2.12, "tauc_gap_ev": 5.264, "bulk_modulus_gpa": 109.675, "shear_modulus_gpa": 46.54, "electronic_dielectric_constant": 4.357, "hse06_gap_between_levels_at_gamma_ev": 5.264, "failures": [], "structure_from_the_learned_potential": {"cubic_cell_side_angstrom": 11.039, "positions_angstrom": {"Hf": [[10.859, 2.15, 4.249], [10.353, 8.465, 4.737], [0.204, 5.537, 8.624], [0.904, 7.819, 1.452], [8.513, 5.939, 3.114], [2.924, 7.266, 4.103], [7.674, 5.338, 9.84], [9.034, 2.066, 9.592], [8.575, 3.315, 6.572], [2.903, 1.573, 1.679], [7.687, 0.276, 6.903], [8.013, 3.173, 1.659], [0.116, 5.132, 5.457], [2.606, 2.636, 9.694], [5.062, 1.542, 4.161], [0.158, 0.487, 7.586], [8.174, 6.623, 6.493]], "La": [[5.942, 8.817, 5.045], [2.744, 2.947, 6.251], [3.093, 10.413, 9.599], [9.781, 8.948, 9.222], [10.785, 0.508, 1.014], [6.447, 0.077, 0.031], [1.931, 8.11, 7.22], [4.11, 5.89, 9.138]], "O": [[6.837, 2.176, 6.875], [1.173, 3.677, 4.503], [3.681, 3.109, 0.338], [6.51, 0.261, 4.985], [8.478, 10.904, 1.268], [0.853, 1.153, 5.691], [3.571, 0.88, 5.461], [10.218, 7.599, 2.761], [10.789, 7.361, 7.773], [7.243, 4.804, 6.146], [7.337, 4.92, 0.751], [1.06, 9.879, 8.466], [7.719, 7.258, 1.762], [7.236, 9.603, 3.14], [3.983, 5.946, 0.405], [1.133, 3.95, 9.819], [3.812, 0.047, 3.139], [9.796, 2.699, 0.334], [2.149, 6.288, 2.496], [10.315, 0.492, 9.71], [6.707, 1.692, 2.681], [4.562, 7.961, 3.007], [1.216, 4.681, 7.036], [2.307, 8.951, 0.455], [7.379, 4.277, 3.35], [10.48, 9.088, 0.607], [7.495, 0.904, 8.902], [8.944, 1.268, 5.33], [9.739, 5.118, 10.007], [1.922, 8.989, 3.06], [8.142, 6.99, 8.546], [9.973, 2.199, 7.724], [8.043, 3.616, 8.636], [9.487, 1.837, 2.76], [9.679, 4.625, 2.11], [4.081, 0.138, 0.718], [0.669, 9.648, 5.67], [4.018, 6.024, 5.226], [0.563, 6.33, 0.264], [4.245, 8.466, 8.721], [1.933, 1.413, 8.212], [4.994, 3.228, 5.212], [3.891, 2.789, 2.911], [1.298, 0.974, 2.997], [3.833, 3.499, 8.294], [7.28, 2.32, 10.937], [6.396, 9.89, 7.279], [1.963, 6.506, 8.854], [5.311, 8.794, 0.697], [7.01, 6.714, 4.402], [5.02, 5.361, 2.679], [7.554, 9.352, 9.924], [4.696, 1.179, 9.39], [9.577, 6.369, 4.832], [1.821, 1.16, 10.99], [6.233, 7.264, 6.903], [6.186, 6.824, 10.205], [9.753, 3.69, 4.941], [9.714, 5.087, 7.085], [1.063, 6.995, 5.09], [1.498, 3.494, 1.622], [5.903, 4.449, 9.382], [9.449, 10.479, 7.431], [9.816, 10.035, 3.477], [8.635, 8.53, 5.739], [3.318, 8.982, 5.309]], "Zr": [[8.785, 8.98, 1.912], [6.313, 8.347, 8.655], [0.006, 4.417, 0.603], [3.755, 9.44, 1.804], [8.086, 0.407, 3.564], [2.18, 10.672, 4.603], [5.968, 2.594, 8.722], [5.703, 6.831, 1.19], [5.751, 5.042, 4.627], [3.331, 4.618, 1.783]]}}, "structure_relaxed_by_dft": {"cubic_cell_side_angstrom": 10.972, "positions_angstrom": {"Hf": [[10.831, 2.152, 4.218], [10.272, 8.404, 4.682], [0.174, 5.472, 8.618], [0.859, 7.727, 1.362], [8.443, 5.931, 3.056], [2.91, 7.191, 3.986], [7.547, 5.224, 9.87], [9.027, 2.282, 9.557], [8.496, 3.282, 6.464], [2.907, 1.531, 1.683], [7.627, 0.262, 6.911], [8.0, 3.119, 1.762], [0.127, 5.13, 5.444], [2.68, 2.59, 9.636], [5.053, 1.51, 4.179], [0.127, 0.556, 7.584], [8.333, 6.616, 6.613]], "La": [[5.922, 8.717, 5.065], [2.725, 2.933, 6.199], [3.079, 10.308, 9.492], [9.786, 8.898, 9.167], [10.734, 0.501, 0.999], [6.442, 0.177, 10.962], [1.878, 8.017, 7.076], [3.934, 5.872, 9.166]], "O": [[6.755, 2.154, 6.725], [1.212, 3.698, 4.489], [3.705, 3.062, 0.378], [6.48, 0.194, 4.986], [8.394, 10.898, 1.288], [0.852, 1.16, 5.665], [3.563, 0.835, 5.448], [10.122, 7.538, 2.7], [10.553, 7.256, 7.455], [7.275, 4.878, 6.105], [7.318, 4.92, 0.88], [1.051, 9.822, 8.371], [7.683, 7.237, 1.646], [7.187, 9.503, 3.114], [3.923, 5.916, 0.458], [1.299, 4.036, 9.792], [3.822, 0.035, 3.102], [9.834, 2.612, 0.443], [2.03, 6.203, 2.381], [10.248, 0.612, 9.62], [6.659, 1.67, 2.703], [4.54, 7.889, 2.901], [1.297, 4.786, 7.036], [2.288, 8.842, 0.384], [7.348, 4.225, 3.412], [10.43, 9.077, 0.564], [7.458, 1.017, 8.842], [8.9, 1.26, 5.321], [9.646, 4.572, 9.873], [1.906, 8.897, 2.97], [8.215, 6.863, 8.697], [9.913, 2.276, 7.654], [7.83, 3.633, 8.481], [9.426, 1.819, 2.791], [9.66, 4.575, 2.156], [4.089, 0.139, 0.671], [0.667, 9.576, 5.577], [4.01, 6.08, 5.244], [0.22, 6.326, 0.108], [4.214, 8.335, 8.637], [1.924, 1.442, 8.151], [4.949, 3.225, 5.194], [3.855, 2.745, 2.947], [1.297, 0.933, 2.987], [3.835, 3.518, 8.189], [7.336, 2.415, 10.909], [6.32, 9.837, 7.335], [1.771, 6.666, 8.903], [5.296, 8.76, 0.614], [6.905, 6.714, 4.203], [4.929, 5.32, 2.731], [7.581, 9.306, 9.916], [4.612, 1.236, 9.312], [9.506, 6.334, 4.805], [1.846, 1.135, 10.905], [6.376, 7.214, 6.943], [6.108, 6.748, 10.175], [9.726, 3.683, 4.893], [9.699, 4.967, 7.071], [1.065, 6.95, 4.961], [1.489, 3.383, 1.644], [5.769, 4.404, 9.465], [9.398, 10.412, 7.407], [9.761, 9.972, 3.424], [8.55, 8.5, 5.699], [3.305, 8.889, 5.21]], "Zr": [[8.697, 8.947, 1.83], [6.298, 8.255, 8.69], [0.014, 4.338, 0.64], [3.74, 9.38, 1.723], [8.051, 0.36, 3.57], [2.174, 10.588, 4.55], [5.878, 2.641, 8.55], [5.652, 6.796, 1.252], [5.748, 5.047, 4.659], [3.308, 4.528, 1.809]]}}, "run_times": ["melt and quench on the learned potential PET-MAD-S 1.6 (with VASP's single points, to correct its pressure), 6 runs (98 to 101 atoms): 4,096 to 18,028 s each on 4 vCPUs (AMD EPYC, Intel Xeon).", "r²SCAN+rVV10 relaxation in VASP, 6 runs (98 to 101 atoms): 769 to 5,463 s each on 16 vCPUs (AMD EPYC, Intel Xeon).", "r²SCAN response to a field in VASP, 4 runs (98 to 101 atoms): 1,877 to 3,879 s each on 16 vCPUs (AMD EPYC, Intel Xeon).", "r²SCAN+rVV10 force constants in VASP, 4 runs (98 to 101 atoms): 734 to 1,365 s each on 16 vCPUs (AMD EPYC, Intel Xeon).", "r²SCAN+rVV10 elastic constants in VASP, 6 runs (98 to 101 atoms): 1,213 to 2,364 s each on 16 vCPUs (AMD EPYC, Intel Xeon).", "HSE06 levels in VASP, 4 runs (98 to 101 atoms): 311 to 675 s each on 16 vCPUs (AMD EPYC, Intel Xeon).", "r²SCAN optical spectrum in VASP, 4 runs (98 to 101 atoms): 1,131 to 2,280 s each on 16 vCPUs (AMD EPYC, Intel Xeon)."]}